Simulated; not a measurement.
{"formula": "Ca2MgTeO6", "space_group": "P2_1/c", "property": "Seebeck coefficient against doping and temperature", "of": {"carriers": "holes"}, "method": {"name": "Boltzmann equation at a constant relaxation time, on r²SCAN's bands with spin–orbit coupling", "program": "The DFT code and BoltzTraP2 26.3.1", "known_error": "In our only tests with gaps over 1 eV in r²SCAN, on three oxides and TiCoSb, whose gaps reach 2.2 eV, it fell short of all 14 measured coefficients, typically by a third."}, "notes": ["BoltzTraP2 interpolated the bands from 133 k-points that symmetry leaves distinct, and misses further points near the edges by about 4 meV.", "Each mass is that of one parabolic band with as many holes and the same conductivity or Seebeck coefficient.", "The values without an axis are for grains of all orientations side by side. In so low a symmetry the axes are the conductivity's principal ones, which are found anew at each doping and temperature.", "While one sign of carrier conducts, the coefficient depends on how the relaxation time changes with energy, and not on its length. The second set of values has scattering in proportion to the density of states, which in doped crystals missed measurements by more, nearly always falling short, and sometimes had the wrong sign.", "Doping only moves the Fermi level in the static crystal's bands, which is crude at 10²¹ per cm³. Phonon drag and polarons are left out, and whether the crystal can be so doped or so heated isn't calculated.", "The remaining notes are on the crystal's structure and ground state.", "The gap in r²SCAN is typically 20 to 30% too narrow, by our tests."], "caution": "Some of these results are doubtful; see the notes after them.", "values": {"net_doping_per_cm3": [1e+18, 1e+19, 1e+20, 1e+21], "seebeck_coefficient_microvolt_per_K": {"300 K": [766, 567, 370, 179], "600 K": [839, 641, 443, 246], "900 K": [885, 687, 488, 291]}, "seebeck_coefficient_with_scattering_by_density_of_states_microvolt_per_K": {"300 K": [702, 503, 306, 120], "600 K": [796, 598, 400, 205], "900 K": [856, 658, 460, 265]}, "seebeck_coefficient_by_axis_microvolt_per_K": {"best conducting": {"300 K": [764, 566, 369, 179], "600 K": [832, 634, 436, 238], "900 K": [874, 676, 477, 280]}, "second": {"300 K": [757, 558, 361, 175], "600 K": [848, 650, 452, 258], "900 K": [897, 699, 501, 305]}, "third": {"300 K": [778, 580, 381, 185], "600 K": [840, 642, 443, 246], "900 K": [886, 688, 489, 292]}}, "conductivity_over_relaxation_time_1e18_per_ohm_m_s": {"300 K": [0.0049, 0.049, 0.48, 4.3], "600 K": [0.0028, 0.028, 0.28, 2.6], "900 K": [0.002, 0.02, 0.2, 1.9]}, "conductivity_over_relaxation_time_by_axis_1e18_per_ohm_m_s": {"best conducting": {"300 K": [0.0063, 0.063, 0.62, 5.5], "600 K": [0.0035, 0.035, 0.35, 3.2], "900 K": [0.0024, 0.024, 0.24, 2.3]}, "second": {"300 K": [0.0045, 0.045, 0.44, 3.8], "600 K": [0.0026, 0.026, 0.25, 2.4], "900 K": [0.0019, 0.019, 0.19, 1.9]}, "third": {"300 K": [0.0039, 0.039, 0.39, 3.6], "600 K": [0.0023, 0.023, 0.23, 2.2], "900 K": [0.0017, 0.017, 0.17, 1.6]}}, "fermi_level_below_the_valence_band_top_eV": {"300 K": [-0.17, -0.11, -0.05, 0.01], "600 K": [-0.41, -0.29, -0.17, -0.05], "900 K": [-0.66, -0.49, -0.31, -0.12]}, "conductivity_mass_in_electron_masses": {"300 K": [5.8, 5.8, 5.8, 6.6], "600 K": [10, 10, 10, 11], "900 K": [14, 14, 14, 15]}, "seebeck_mass_in_electron_masses": {"300 K": [8.2, 8.2, 8.2, 8.0], "600 K": [7.3, 7.3, 7.3, 7.1], "900 K": [6.9, 6.9, 6.9, 6.8]}, "highest_power_factor_over_relaxation_time_1e10_W_per_m_K2_s": {"300 K": 14, "600 K": 16, "900 K": 16}, "doping_at_that_power_factor_per_cm3": {"300 K": 1e+21, "600 K": 1e+21, "900 K": 1e+21}, "seebeck_coefficient_at_that_power_factor_microvolt_per_K": {"300 K": 179, "600 K": 246, "900 K": 291}, "gap_of_these_bands_eV": 4.12}, "structure": {"cell": {"a": 5.431, "b": 5.558, "c": 9.436, "beta": 124.98}, "sites": [["Ca", "4e", 0.2371, 0.0487, 0.7487], ["Mg", "2a", 0, 0, 0], ["Te", "2d", 0.5, 0, 0.5], ["O", "4e", 0.171, 0.1962, 0.4562], ["O", "4e", 0.259, 0.7169, 0.4514], ["O", "4e", 0.3485, 0.0285, 0.26]], "relaxed_in": "r²SCAN", "starting_structure": "a calculated one from the Alexandria database"}, "ground_state": {"method": "r²SCAN", "program": "dft", "energy_above_hull_meV_per_atom": 0, "magnetic_order": "none"}, "notes_on_the_results": {"notes": ["The holes are so heavy that they may hop rather than move in bands, which the calculation assumes.", "The bands have a gap of 4.12 eV, against a gap of 4.11 eV without spin–orbit coupling.", "Within 0.3 eV of their top, the valence bands have maxima at the zone-boundary point k = (0.5, 0, 0) (one valley), at the zone-boundary point k = (0.5, 0.5, −0.5) (one valley, shared by 2 bands, 0.01 eV lower), at the zone-boundary point k = (0, 0.5, 0.5) (one valley, 0.07 eV lower), at the zone-boundary point k = (0.5, 0, 0) (one valley, 0.07 eV lower) and further off at other points. Here k is in the reciprocal axes of the conventional cell. Valleys with a barrier of under 15 meV between them count as one.", "The highest power factor is sought among the dopings of 10¹⁷ to 10²¹ per cm³ that give the coefficient the carriers' own sign, and leave the Fermi level within 0.5 eV of the gap. At 300, 600 and 900 K it is still rising at one of those limits."]}, "run_times": {"this_property": ["r²SCAN+SOC single point with band energies, 3 runs (20 atoms, 36 k-points): from 21 s (bands at 26 k-points) to 35 s (bands at 92 k-points) on 16 vCPUs, summing to 81 s.", "BoltzTraP2, band interpolation and Boltzmann transport (20 atoms, 17 bands, 133 irreducible k-points): 6 s on 4 vCPUs (Intel Xeon).", "BoltzTraP2, band interpolation and search for valleys (20 atoms, 17 bands, 133 irreducible k-points): 3 s on 4 vCPUs (Intel Xeon).", "Together these used 22 vCPU-minutes."]}}